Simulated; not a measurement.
{"formula": "Cs3CeY2Te6", "space_group": "C2/m", "property": "magnetic ground state among collinear orders", "method": {"name": "r²SCAN+rVV10", "program": "dft", "known_error": "On compounds of Ce, Yb and the actinides in our tests, it told rightly whether a magnet has a net moment or is an antiferromagnet in 29 of 41, and gave moments to 30 of 43 that have no magnetic order. Its competing phases and elements may have used any of our builds. Put on one zero, their energies agreed within 0.13 meV per atom in nine of ten, but about one magnetic run in fifty ended in another state."}, "notes": ["The moments are spins alone, and a site's is that within a sphere whose radius is about 0.4 of its atom's shortest bond.", "The values with spin–orbit coupling rest on a further run, with no atom moved and the spins started along c. All the others leave it out. A small change in Ce's spin doesn't show that the coupling matters little.", "r²SCAN leaves the 4f electron of trivalent Ce at the Fermi level, which can make an insulator a metal. A partly filled 4f shell has several states in r²SCAN, and a calculation can end in one that is up to 0.1 eV per atom above the lowest.", "The moment on Ce is the spin alone, without the orbital moment, which opposes the spin and is usually larger."], "caution": "Some of these results are doubtful; see the notes after them.", "values": {"magnetic_order": "ferromagnetic", "kind_of_order_is_decided_in_this_method": false, "net_moment_μB_per_formula_unit": 1.0, "magnetisation_T": 0.024, "site_moments_μB": {"Ce": 1.04}, "with_spin_orbit": {"sizes_of_spin_moments_μB": {"Ce": 1.03}, "net_spin_moment_μB_per_formula_unit": 0.99}, "without_it_on_the_same_k_points": {"sizes_of_spin_moments_μB": {"Ce": 1.05}, "net_spin_moment_μB_per_formula_unit": 1.0}, "list_of_orders": [{"order": "spins opposed in 2/3 of the Ce–Ce pairs at 7.91 Å and all at 9.24 Å", "energy_meV_per_magnetic_atom": -0.2}, {"order": "spins opposed in 2/3 of the Ce–Ce pairs at 7.91 Å and none at 9.24 Å", "energy_meV_per_magnetic_atom": -0.2}, {"order": "spins opposed in none of the Ce–Ce pairs at 7.91 Å and all at 9.24 Å", "energy_meV_per_magnetic_atom": 0.0}, {"order": "parallel spins", "energy_meV_per_magnetic_atom": 0}]}, "structure": {"cell": {"a": 7.907, "b": 13.695, "c": 9.239, "beta": 106.58}, "sites": [["Cs", "2a", 0, 0, 0], ["Cs", "4g", 0, 0.3364, 0], ["Ce", "2d", 0, 0.5, 0.5], ["Y", "4h", 0, 0.167, 0.5], ["Te", "4i", 0.2218, 0, 0.6923], ["Te", "8j", 0.2358, 0.3289, 0.6938]], "relaxed_in": "r²SCAN+rVV10", "starting_structure": "a calculated one from the Alexandria database"}, "ground_state": {"method": "r²SCAN+rVV10", "program": "dft", "energy_above_hull_meV_per_atom": 3}, "notes_on_the_results": {"notes": ["By their coarse meshes of k-points, the list's energies can be several meV off.", "The magnetic order is undecided, since the lowest states are too close to rank with confidence. One of them has opposed spins and no net moment, and the values are for another. The spins lie 7.9 Å or more apart and hardly couple, so they would be paramagnetic at all but the lowest temperatures.", "No state is clearly lower than this one, of those found from seven collinear starts. The list's distances and energies, per Ce, are from rougher runs with fewer k-points, on the structure relaxed from parallel spins. With the full k-points, and relaxed only where that promised a gain, the best other state lies 0.1 meV per Ce lower. That is so slight that parallel spins are shown by convention. The list leaves out the state without moments, which lies at +705.", "Beside the open 4f shell of trivalent Ce, the gap in r²SCAN+rVV10 usually opens at the 4f levels, and one of this size was typically a third of HSE06's in our tests."]}}